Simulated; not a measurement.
{"formula": "CsRb4CuO2Se", "space_group": "P4/mmm", "property": "effective masses", "method": {"name": "r²SCAN+rVV10 without spin–orbit coupling or phonons, as the bare bands' conductivity masses, averaged over each edge's carriers at 300 K", "program": "The DFT code and BoltzTraP2 26.3.1"}, "notes": ["A carrier's mass is the harmonic mean over directions.", "The distance to the next band is the least at one k-point, among the states within 0.1 eV of the edge.", "The remaining notes are on the crystal's structure and ground state.", "r²SCAN binds monovalent Cu in oxides too weakly against divalent Cu and the metal, by about 0.1 eV for each Cu atom in our test against measurement. So it makes Cu₂O unstable against CuO and Cu, though the real one is stable.", "r²SCAN+rVV10 puts Cu's and Ag's filled d levels too high, so such a compound's gap is typically 0.6 to 1.1 eV too narrow, and can close."], "caution": "Some of these results are doubtful; see the notes after them.", "structure": {"cell": {"a": 5.523, "c": 9.311}, "sites": [["Cs", "1a", 0, 0, 0], ["Rb", "4i", 0, 0.5, 0.2612], ["Cu", "1b", 0, 0, 0.5], ["O", "2g", 0, 0, 0.309], ["Se", "1c", 0.5, 0.5, 0]], "relaxed_in": "r²SCAN+rVV10", "starting_structure": "a calculated one from the Open Quantum Materials Database"}, "values": {"electron_mass_mₑ": 0.9, "electron_masses_by_direction_mₑ": {"in the ab plane": 1.4, "along c": 0.53}, "electron_density_of_states_mass_mₑ": 0.97, "effective_density_of_conduction_states_at_300_K_per_cm3": 2.4e+19, "conduction_bottom_at": "Γ", "distance_to_the_next_conduction_band_eV": 1.36, "hole_mass_mₑ": 3.9, "hole_masses_by_direction_mₑ": {"in the ab plane": 2.7, "along c": 28}, "hole_density_of_states_mass_mₑ": 9.7, "effective_density_of_valence_states_at_300_K_per_cm3": 7.5e+20, "valence_top_at": "Z", "distance_to_the_next_valence_band_eV": 0.0}, "ground_state": {"method": "r²SCAN+rVV10", "program": "dft", "energy_above_hull_meV_per_atom": 5, "magnetic_order": "none"}, "notes_on_the_results": {"notes": ["Two bands meet at the valence top, to within 5 meV.", "The gap of these bands, 1.08 eV, is well under HSE06's with spin–orbit coupling, 2.24, so their edges may be other states than the real ones, or have other shapes."], "on_the_method": {"known_error": "We have no test on bands as narrow as its holes', whose masses depend strongly on the functional, and whose real carriers often hop as small polarons."}}, "run_times": {"this_property": ["r²SCAN+rVV10 single point with band energies, 2 runs (9 atoms, 36 k-points): 9 s (bands at 30 k-points) and 12 s (bands at 16 k-points) on 4 vCPUs (Intel Xeon).", "r²SCAN+rVV10 single point with band energies, 4 runs (9 atoms, 36 k-points): from 7 s (bands at 152 k-points) to 14 s (bands at 320 k-points) on 16 vCPUs (AMD EPYC), summing to 45 s.", "BoltzTraP2, band interpolation and Boltzmann transport (9 atoms, 3 bands, 372 irreducible k-points): 11 s on 4 vCPUs (Intel Xeon).", "Together these used 14 vCPU-minutes."]}}